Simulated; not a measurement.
{"material": "amorphous SiO₂/largely crystalline HfO₂ with an oxide layer of Th, at 3.6×10¹⁴ cations/cm²", "family": "thinner and thicker dipole layers between amorphous silica and largely crystalline hafnia", "design": {"dopant": "Th", "codopant": null, "share": 50, "cations": 4}, "added_cations_1e14_per_cm2": {"Th": 3.63}, "method": "Learned potentials made this structure. NEP89 quenched the two films, and PET-MAD relaxed them, and then, with every mass set to 25 u, melted the middle of the stack at 5000 K, held it at 3200 K for 4.5 ps, cooled it to 1400 K in 9 ps and then to 100 K, and relaxed it. r²SCAN at 500 eV (PAW, Γ point, dipole correction) then relaxed it for up to 12 steps, towards 0.12 eV/Å. Atoms tagged 0 stayed where the potentials put them, and those tagged 2 moved as one body. The undoped stacks' and crystalline oxides' values were calculated beforehand in the DFT code, with the same PAW files. A threshold shift is the vacuum step of a blank, which is the same stack with a layer of HfO₂, less this stack's. The blank's layer has as many cations as this one. What HSE06 adds to the blank is taken from a blank with eight. No cell was tested for whether bonds still join the silica to the hafnia.", "check_against_measurements": "At this dose the method failed its check. With La, Al and Y, mean shifts from the blank were 0.165 V off, where predicting no shift gives 0.166, though the three came out in the measured order. From the stack with no layer, which wasn't the check's zero, they were 0.05 V off. The measured values were interpolated or scaled from other doses, and the other elements and quantities are unchecked at this one. No measured shift was compared for Th.", "limits": "There is no silicon channel, gate metal or fixed charge, and the layer was put at the interface by hand. The potentials have no explicit long-range electrostatics. PET-MAD's energies favour large dipoles more than r²SCAN's do, so it probably exaggerates differences between layers. The slab's free faces can set its gap. The melt's height is fixed by an assumed volume for each oxide, which the added thickness mostly repeats.", "note": "This is one small glass. Its step scatters from glass to glass by 0.6 to 1.2 V, depending on the layer, so only the mean of many is a prediction. A state's shares are as the DFT code divides it among the atoms, and another division would give other shares.", "zero_of_the_shifts": "The blank only adds HfO₂ to HfO₂, which should shift nothing, yet its vacuum step lies 0.21 ± 0.05 V from that of the stack with no layer, for an unknown cause. So the zero of these shifts is unsure by about that much, and those from the blank were mostly more negative than the measured ones.", "threshold_shift_of_all_cells_V": {"mean": -0.391, "standard_error": 0.071, "cells": 128, "mean_from_the_stack_with_no_layer": -0.178}, "r2SCAN": {"vacuum_step_hafnia_less_silica_eV": -1.362, "slab_gap_eV": 4.569, "highest_filled_state_shares": {"O": 0.96, "Si": 0.0, "Hf": 0.04, "Th": 0.0}, "lowest_empty_state_shares": {"O": 0.4, "Si": 0.0, "Hf": 0.6, "Th": 0.0}, "threshold_shift_V": -0.63, "largest_force_left_eV_per_angstrom": 0.11, "dopants": {"Th": {"effective_coordination_number": 5.24, "oxygen_bond_angstrom": 2.315, "share_of_its_oxygens_on_Si": 0.32, "share_of_its_oxygens_on_Hf": 0.74}}, "Si_O_Si_bridges": 44, "oxygens_on_one_Si": 8, "O_O_bonds": 0}, "structure_from_the_learned_potentials": {"cell_angstrom": [10.5, 10.5, 28.0], "elements": "O O O Si O Si O Si O O O Si Si O Si O Si O O Si O O O Si Si O O O Si Si O Si O Si O Si O Si O Si O O Si O Si O O O O Si O O O O O O O O O O Si O Si O Si O O O O O Si O Hf Hf O Hf O O O O O O Hf O Hf Hf O Hf O Hf O O O O O Hf Hf Hf O O Hf O Hf O O O O Hf Hf O O O Hf O O O Hf O O Hf O O O Hf O O O O O O Hf O Hf O O O Hf O O Hf O O Hf O O O O O Th O O Th O Th Th O", "tags": "111010011010001111101001000000111001010101100100101101010011110010001110222112122122121111221112111212121121212122121122212221212111212212121221111111111111", "positions_angstrom": [[2.526, 5.998, 10.059], [4.215, 2.317, 11.04], [4.77, 0.134, 9.969], [3.048, 6.274, 8.575], [5.692, 5.654, 9.815], [3.704, 4.766, 6.109], [3.866, 1.414, 7.62], [4.552, 0.809, 11.444], [0.595, 9.459, 12.181], [5.513, 8.206, 5.495], [6.597, 6.354, 12.151], [8.765, 9.824, 6.428], [5.03, 0.634, 8.437], [2.208, 0.648, 5.671], [2.178, 9.475, 11.653], [5.696, 1.013, 12.553], [5.634, 7.135, 9.127], [8.6, 8.217, 11.692], [8.263, 1.818, 10.056], [8.962, 6.721, 6.619], [6.396, 8.938, 12.791], [8.94, 5.704, 7.898], [10.147, 10.12, 5.583], [1.797, 6.698, 11.306], [7.987, 1.631, 8.414], [7.657, 6.452, 5.648], [0.04, 3.918, 9.056], [5.44, 9.821, 7.545], [5.764, 9.775, 5.938], [8.961, 4.293, 8.695], [3.263, 0.061, 12.225], [6.988, 7.917, 11.692], [0.76, 1.424, 9.346], [3.611, 1.467, 6.02], [2.461, 5.691, 5.506], [6.681, 9.332, 14.374], [8.666, 0.412, 7.617], [8.002, 3.053, 11.136], [1.766, 6.825, 7.753], [0.822, 10.317, 9.196], [6.324, 6.992, 7.692], [8.34, 4.382, 10.188], [3.296, 3.539, 11.485], [6.371, 1.542, 8.487], [6.106, 6.777, 6.087], [6.5, 3.674, 11.565], [8.414, 3.063, 7.765], [5.112, 5.533, 5.684], [2.079, 9.782, 10.064], [1.471, 6.856, 6.144], [6.379, 8.12, 10.192], [9.986, 9.598, 9.824], [4.819, 0.511, 5.343], [2.488, 3.171, 12.851], [8.879, 8.308, 7.024], [4.266, 4.818, 11.814], [3.632, 4.993, 7.73], [3.628, 3.132, 5.697], [2.703, 7.952, 11.86], [0.076, 2.968, 11.477], [10.067, 8.643, 11.143], [9.701, 8.024, 15.789], [1.202, 9.896, 6.09], [1.726, 8.403, 5.61], [5.8, 5.123, 11.342], [1.096, 9.805, 7.694], [4.09, 7.516, 8.773], [7.354, 10.024, 5.611], [9.354, 0.107, 18.054], [2.269, 3.51, 10.237], [0.789, 2.906, 10.033], [10.402, 6.494, 5.877], [4.078, 9.122, 22.223], [9.335, 9.117, 22.235], [5.225, 0.369, 22.657], [2.835, 9.12, 18.44], [1.639, 3.877, 18.946], [0.299, 2.117, 20.839], [9.436, 7.353, 18.576], [5.551, 5.621, 20.838], [5.221, 3.872, 22.652], [6.878, 7.335, 19.05], [4.074, 5.618, 22.222], [8.081, 2.117, 20.652], [5.768, 0.173, 17.165], [1.416, 0.369, 21.121], [6.94, 3.857, 18.747], [0.442, 7.195, 17.21], [9.382, 5.316, 13.436], [8.349, 5.494, 18.544], [0.302, 9.119, 20.84], [8.076, 5.62, 20.652], [6.94, 4.158, 15.083], [0.851, 3.589, 14.936], [6.824, 1.966, 16.864], [1.411, 7.368, 21.117], [5.748, 4.012, 16.884], [2.87, 2.113, 18.601], [4.205, 0.714, 18.213], [2.785, 0.374, 22.596], [0.405, 4.154, 13.059], [10.478, 7.363, 22.65], [3.104, 5.526, 18.436], [5.221, 7.369, 22.654], [7.043, 5.821, 17.025], [1.784, 0.345, 19.042], [8.039, 0.369, 22.614], [5.584, 7.409, 17.395], [4.076, 2.118, 22.225], [1.232, 0.477, 14.641], [2.824, 5.615, 20.634], [4.39, 9.042, 17.047], [1.412, 3.867, 21.118], [2.83, 9.13, 20.635], [7.002, 9.059, 17.167], [5.556, 9.122, 20.844], [8.315, 2.052, 18.322], [1.639, 7.378, 18.956], [2.782, 3.87, 22.591], [9.333, 2.114, 22.235], [0.296, 5.616, 20.835], [9.479, 3.774, 18.658], [8.036, 7.37, 22.608], [6.666, 3.87, 21.134], [10.478, 3.866, 22.653], [9.621, 5.458, 16.745], [2.829, 2.117, 20.634], [6.581, 7.84, 15.058], [2.782, 7.371, 22.586], [1.88, 2.27, 16.876], [8.274, 9.05, 18.661], [8.394, 2.593, 12.647], [9.33, 5.615, 22.234], [6.953, 0.38, 18.99], [8.035, 3.868, 22.608], [8.085, 9.127, 20.652], [0.394, 3.757, 17.058], [10.482, 0.366, 22.655], [1.683, 5.582, 16.981], [6.671, 0.37, 21.138], [9.546, 2.224, 16.648], [5.555, 2.119, 20.844], [6.666, 7.37, 21.135], [1.402, 8.996, 16.97], [4.709, 2.774, 15.507], [4.545, 5.705, 16.834], [4.182, 3.7, 18.302], [0.359, 7.275, 10.79], [2.698, 2.043, 14.776], [5.667, 10.458, 15.07], [1.547, 5.622, 12.452], [10.115, 10.332, 15.823], [8.068, 10.254, 14.518], [8.171, 6.159, 14.95], [6.817, 2.061, 14.155], [4.124, 7.294, 18.789]]}, "structure_after_r2SCAN": {"cell_angstrom": [10.5, 10.5, 28.0], "elements": "O O O Si O Si O Si O O O Si Si O Si O Si O O Si O O O Si Si O O O Si Si O Si O Si O Si O Si O Si O O Si O Si O O O O Si O O O O O O O O O O Si O Si O Si O O O O O Si O Hf Hf O Hf O O O O O O Hf O Hf Hf O Hf O Hf O O O O O Hf Hf Hf O O Hf O Hf O O O O Hf Hf O O O Hf O O O Hf O O Hf O O O Hf O O O O O O Hf O Hf O O O Hf O O Hf O O Hf O O O O O Th O O Th O Th Th O", "tags": "111010011010001111101001000000111001010101100100101101010011110010001110222112122122121111221112111212121121212122121122212221212111212212121221111111111111", "positions_angstrom": [[2.552, 5.937, 10.052], [4.183, 2.183, 11.057], [4.723, 0.046, 9.928], [3.048, 6.274, 8.575], [5.636, 5.549, 9.722], [3.704, 4.766, 6.109], [3.866, 1.414, 7.62], [4.49, 0.667, 11.412], [0.501, 9.333, 12.132], [5.513, 8.206, 5.495], [6.668, 6.087, 12.036], [8.765, 9.824, 6.428], [5.03, 0.634, 8.437], [2.208, 0.648, 5.671], [2.089, 9.369, 11.653], [5.644, 0.709, 12.508], [5.611, 7.06, 9.108], [8.592, 8.045, 11.614], [8.31, 1.727, 10.026], [8.962, 6.721, 6.619], [6.348, 8.584, 12.757], [8.94, 5.704, 7.898], [10.147, 10.12, 5.583], [1.782, 6.586, 11.301], [7.987, 1.631, 8.414], [7.657, 6.452, 5.648], [0.04, 3.918, 9.056], [5.44, 9.821, 7.545], [5.764, 9.775, 5.938], [8.961, 4.293, 8.695], [3.156, -0.011, 12.232], [7.013, 7.666, 11.631], [0.715, 1.377, 9.316], [3.611, 1.467, 6.02], [2.461, 5.691, 5.506], [6.607, 8.714, 14.366], [8.666, 0.412, 7.617], [7.98, 2.927, 11.109], [1.766, 6.825, 7.753], [0.784, 10.269, 9.192], [6.324, 6.992, 7.692], [8.357, 4.3, 10.203], [3.286, 3.427, 11.482], [6.371, 1.542, 8.487], [6.106, 6.777, 6.087], [6.44, 3.474, 11.368], [8.414, 3.063, 7.765], [5.112, 5.533, 5.684], [2.028, 9.729, 10.077], [1.471, 6.856, 6.144], [6.377, 7.992, 10.181], [9.955, 9.497, 9.769], [4.819, 0.511, 5.343], [2.501, 3.044, 12.852], [8.879, 8.308, 7.024], [4.27, 4.696, 11.761], [3.632, 4.993, 7.73], [3.628, 3.132, 5.697], [2.647, 7.867, 11.873], [0.03, 2.851, 11.444], [10.035, 8.505, 11.058], [9.47, 7.33, 15.762], [1.202, 9.896, 6.09], [1.726, 8.403, 5.61], [5.788, 4.936, 11.212], [1.096, 9.805, 7.694], [4.09, 7.516, 8.773], [7.354, 10.024, 5.611], [9.181, -0.67, 17.925], [2.247, 3.424, 10.244], [0.759, 2.852, 10.0], [10.402, 6.494, 5.877], [3.886, 8.32, 22.045], [9.143, 8.316, 22.057], [5.033, -0.433, 22.479], [2.678, 8.363, 18.273], [1.436, 3.075, 18.768], [0.107, 1.315, 20.661], [9.257, 6.555, 18.461], [5.358, 4.819, 20.66], [5.029, 3.07, 22.474], [6.685, 6.574, 18.889], [3.882, 4.817, 22.045], [7.889, 1.316, 20.474], [5.564, -0.563, 17.072], [1.224, -0.433, 20.943], [6.745, 3.115, 18.629], [0.255, 6.41, 17.082], [9.423, 5.058, 13.357], [8.167, 4.705, 18.387], [0.11, 8.317, 20.662], [7.884, 4.819, 20.474], [6.8, 3.453, 15.01], [0.68, 2.968, 14.779], [6.677, 1.222, 16.779], [1.219, 6.566, 20.939], [5.564, 3.252, 16.789], [2.662, 1.319, 18.416], [3.989, -0.14, 18.176], [2.593, -0.428, 22.418], [0.475, 3.945, 13.028], [10.286, 6.562, 22.472], [2.91, 4.749, 18.273], [5.028, 6.568, 22.476], [6.857, 5.102, 16.891], [1.546, -0.436, 18.849], [7.847, -0.432, 22.436], [5.38, 6.652, 17.249], [3.883, 1.317, 22.047], [1.281, -0.219, 14.543], [2.632, 4.814, 20.456], [4.208, 8.29, 16.869], [1.22, 3.065, 20.94], [2.638, 8.328, 20.458], [6.775, 8.309, 17.033], [5.364, 8.32, 20.666], [8.174, 1.233, 18.171], [1.452, 6.572, 18.795], [2.589, 3.069, 22.414], [9.141, 1.313, 22.057], [0.104, 4.814, 20.657], [9.287, 2.967, 18.454], [7.844, 6.568, 22.431], [6.474, 3.068, 20.956], [10.286, 3.064, 22.475], [9.447, 4.702, 16.599], [2.636, 1.315, 20.456], [6.426, 7.18, 14.892], [2.59, 6.569, 22.408], [1.724, 1.519, 16.661], [8.093, 8.245, 18.482], [8.264, 2.364, 12.611], [9.138, 4.814, 22.056], [6.776, -0.405, 18.836], [7.843, 3.067, 22.43], [7.893, 8.325, 20.475], [0.219, 2.983, 16.86], [10.29, -0.436, 22.478], [1.511, 4.806, 16.813], [6.478, -0.431, 20.96], [9.382, 1.414, 16.423], [5.363, 1.318, 20.667], [6.473, 6.568, 20.957], [1.269, 8.187, 16.804], [4.593, 1.996, 15.438], [4.356, 4.929, 16.707], [3.984, 2.904, 18.159], [0.358, 7.152, 10.732], [2.604, 1.461, 14.53], [5.574, 9.82, 14.998], [1.555, 5.497, 12.438], [10.136, 9.619, 15.747], [8.024, 9.581, 14.557], [7.976, 5.485, 14.834], [6.917, 1.399, 14.167], [3.925, 6.538, 18.624]]}, "run_times": ["melt and quench of 2 cells with the learned potential PET-MAD, 64 runs (156 atoms): 2,173 to 4,870 s each on 4 vCPUs (AMD EPYC, Intel Xeon).", "r²SCAN relaxation, 128 runs (156 atoms): 116 to 802 s each on 16 vCPUs (AMD EPYC, Intel Xeon).", "HSE06 single point, 4 runs (156 atoms): 356 to 681 s each on 16 vCPUs (AMD EPYC, Intel Xeon)."]}